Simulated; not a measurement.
{"property": "capture of carriers at a defect's level", "host": "monoclinic HfO₂", "formula": "HfO2", "space_group": "P2_1/c", "defect": "In on a site of Hf next to In on a site of Hf", "symbol": "In_Hf–In_Hf", "level": "(-1/-2)", "method": "Every value is calculated by DFT, and not measured, in our plane-wave PAW DFT code. Each is under its method's name: the screened hybrid HSE06; DD-r²SCAN, which is r²SCAN with a share of 1/ε∞ = 0.22 of unscreened exact exchange; the middle-range hybrid HISS; or plain r²SCAN, whose gap is too narrow. The cell has 144 sites, on r²SCAN's lattice, with one mean-value k-point and smooth cutoffs centred on 510 eV (HSE06 and HISS) and 540 eV (DD-r²SCAN and r²SCAN). Each charge's start came from a search of many sites, shapes and spins in r²SCAN and HSE06, on an earlier build. HSE06 relaxed those starts. To find two states that a downhill path joins, one charge's structure is then given the other charge and relaxed. Each method relaxed both states at those spins, and followed each along the line through the minima, with closed shells kept unpolarised. Lower electronic states were searched for at both minima's structures, and not at the other points. The points take a looser SCF tolerance than the default, which moved a test's energy by under 0.2 meV. Where the carrier leaves its orbital on the defect, the difference of the two curves is extended as a straight line. Levels have Kumagai and Oba's correction (Phys. Rev. B 89, 195205), and count from that method's own band edges. The ions beyond the cell are added, as a second vibration that a point charge displaces, to the relaxation energies, Huang–Rhys factors, light, barriers and cross-sections. Cross-sections follow Alkauskas, Yan and Van de Walle (Phys. Rev. B 90, 075202), on each method's anharmonic curves. All take HSE06's electron–phonon coupling with the bands within 26 meV of the edge, uncorrected for the cell's charge, and a point charge's Sommerfeld factor at HSE06's harmonic mean mass. That analysis is by our own code. There is no spin–orbit coupling, dispersion term, vibrational entropy or narrowing of the gap by vibrations.", "lab_check": {"result": "This kind missed most of the marks that were set before it was compared with measurements. Only its levels passed. The figures are HSE06's, mostly for Si, Ge and GaN, and no gate oxide or silicon nitride was checked.", "levels": "Passed in HSE06 and DD-r²SCAN, and missed in the other two. 55 of 57 were found, and missed by 0.13 eV on average (10% of the gap), and by up to 0.67. DD-r²SCAN's missed by 0.13, HISS's by 0.18 and r²SCAN's by 0.28. Differences within a host missed by 0.14 eV, which is 90% of their mean size, though those over 0.2 eV had the right sign in 93% of pairs. The only three in oxides (Ga₂O₃ and ZnO) were all about 0.4 eV too shallow (34 to 71% of their depth). HSE06's gaps of GaN and AlN are 8% too narrow, and the other hybrids' 5 to 16% too wide. Oxides' gaps may be further off.", "relaxation_energies": "Missed. 20 were too large by 0.17 eV on average (53% of the measured mean), as an offset and not a factor, and the other hybrids' were larger still. In GaN about 0.07 eV of that comes from how the measured ones are defined. Changes within a host were good to 28%, and those over 0.1 eV had the right sign in 96% of pairs. Ten phonon energies were 37% too low, largely as they leave out the ions beyond the cell.", "light": "Missed. All 16 energies were too low, by 0.45 eV on average (17%; DD-r²SCAN's missed by 12% and HISS's by 11%) and by up to 1.3 in ZnO, though changes over 0.2 eV within a host all had the right sign. Ten widths in GaN were within 11% on average, but their order was unreliable.", "cross_sections": "Missed badly. 30 of 44 got a value. The 16 that release under three times their relaxation energy were off by a median factor of 10, and by up to 10⁵. The other 14 were off by a median factor of about 6,000, and by up to 10¹⁰ or more, nearly all too low, as were all 7 at attractive centres.", "barriers": "Missed. The cross-sections' own had a value for only 11, which missed by 0.02 eV on average, or as much as their size. Of the 16 classical barriers on the curves, 8 were under 0.1 eV, and the rest were 0.12 to 2.3 eV. So a high barrier or a small cross-section here doesn't show that the real capture is slow."}, "known_error": "A random sample, of 69 levels of 25 defects, was repeated in HSE06 in a cell about twice as large, at one k-point. In gaps over 2 eV the levels moved by 0.3% of the gap on average, the relaxation energies by 1.5% of their mean and the barriers by 5% of theirs. In narrower gaps those were 1.3%, 7% and 27%, the last mostly in a few cases. Cross-sections typically moved under twofold, but at worst by over 10⁵ (in Ge). By the later, fuller set of those repeats, about one in nine distances between the minima, and one in seven Huang–Rhys factors, moved by 10% or more. Searching 26 crossings in all coordinates changed their barriers by about 20% of their mean, and lowered 5 by over 0.1 eV. In a small cell, VASP's HSE06 repeated 172 sums of the two relaxation energies to 0.3% of their mean in the wider gaps, and to 0.5% in the narrower. In one more it ended in another electronic state, and was 55% higher. A barrier that rests on an extended curve is rough. Searching 61 defects again, with three times the random moves, found a lower state at 7 of their 183 stable charges (4%).", "definitions": "Q is the mass-weighted distance along the straight line from the higher charge's minimum (x = 0) to the lower's (x = 1). A charge's relaxation energy is its energy at the other's structure above its own minimum. Its phonon energy is from the cell's curvature along Q about that minimum, and its Huang–Rhys factor counts the phonons in its relaxation. A barrier on the curves is the least classical energy at which the two states meet, with the carrier at its band's edge. Tunnelling or a crossing off the line can make a real activation energy far lower, and a repulsive centre's field adds to it. Marcus's is (released − λ)²/4λ, for the mean relaxation energy λ, where the two are within twofold. A capture is inverted if it releases more than the final charge's relaxation energy. Light's energies are vertical ones, between the level and that band's edge. They're given where they lie in the gap and both charges keep the carrier on the defect, and don't show that it glows. A width is at half height, for a Gaussian. It takes one vibration along the line for all those in the cell, and so is narrower than they would give wherever soft and stiff ones both take part. A cross-section is for direct capture by many phonons alone, into one final structure, and is the coefficient over √(3kT/m), with the density-of-states mass. It leaves out capture through excited or hydrogen-like states, other vibrations, Auger capture and light, so a real one can be far larger. The carrier is taken to be in its band, though many oxides trap holes by themselves. A host's atom between the sites, with an empty site beside it, has sometimes just swung aside by about 1 Å, with its bonds whole. A small v is a vacancy.", "notes_with_values_in_HSE06_unless_they_name_another_method": ["In this host HSE06 traps a hole with no defect, about 0.11 eV from its band's edge. So a defect binds one only by as much as its level is deeper than that.", "Some of these results are doubtful; see the notes after them."], "band_gap_eV": {"HSE06": 5.72, "DD-r²SCAN": 6.58, "HISS": 6.58, "r²SCAN": 4.59}, "level_above_valence_band_eV": {"HSE06": 1.03, "DD-r²SCAN": 1.54, "HISS": 1.61, "r²SCAN": 0.37}, "distance_between_the_minima_u½Å": {"HSE06": 3.33, "DD-r²SCAN": 3.43, "HISS": 3.5, "r²SCAN": 2.54}, "longest_move_of_an_atom_Å": {"HSE06": 0.18, "DD-r²SCAN": 0.19, "HISS": 0.19, "r²SCAN": 0.21}, "part_of_each_relaxation_energy_from_ions_beyond_the_cell_eV": 0.28, "states": [{"charge": -1, "net_spin_μB": 1, "structure_in_HSE06": "One In lies on a 7-fold site of Hf, with 7 O at 2.11 to 2.31 Å. One In lies on a 7-fold site of Hf, with 7 O at 2.11 to 2.37 Å. Those two atoms are 3.57 Å apart.", "relaxation_is_a_rough_one_from_an_extended_curve_in": "HSE06, DD-r²SCAN and r²SCAN", "relaxation_energy_eV": {"HSE06": 1.03, "DD-r²SCAN": 1.23, "HISS": 1.37, "r²SCAN": 0.71}, "phonon_energy_meV": {"HSE06": 26, "DD-r²SCAN": 27, "HISS": 28, "r²SCAN": 19}, "Huang_Rhys_factor": {"HSE06": 32.0, "DD-r²SCAN": 39.0, "HISS": 43.0, "r²SCAN": 25.0}}, {"charge": -2, "net_spin_μB": 0, "structure_in_HSE06": "One In lies on a 7-fold site of Hf, with 7 O at 2.08 to 2.35 Å. One In lies on a 7-fold site of Hf, with 7 O at 2.11 to 2.42 Å. Those two atoms are 3.41 Å apart.", "relaxation_energy_eV": {"HSE06": 1.29, "DD-r²SCAN": 1.36, "HISS": 1.44, "r²SCAN": 0.89}, "phonon_energy_meV": {"HSE06": 28, "DD-r²SCAN": 29, "HISS": 29, "r²SCAN": 28}, "Huang_Rhys_factor": {"HSE06": 39.0, "DD-r²SCAN": 41.0, "HISS": 43.0, "r²SCAN": 25.0}}], "electron_capture": {"reaction": "In_Hf–In_Hf(-1) + e⁻ → In_Hf–In_Hf(-2)", "centre": "repulsive", "energy_released_eV": {"HSE06": 4.69, "DD-r²SCAN": 5.04, "HISS": 4.97, "r²SCAN": 4.21}, "barrier_on_the_curves_eV": {"DD-r²SCAN": "over 2.5"}, "Marcus's_barrier_eV": {"HSE06": "over 2.5", "DD-r²SCAN": "over 2.5", "HISS": 2.26, "r²SCAN": "over 2.5"}, "emitted_light_eV": {"HSE06": 3.4, "DD-r²SCAN": 3.68, "HISS": 3.52, "r²SCAN": 3.32}, "its_width_at_0_K_eV": {"HSE06": 0.53, "DD-r²SCAN": 0.54, "HISS": 0.55, "r²SCAN": 0.52}, "absorbed_light_that_frees_the_carrier_eV": {"HISS": 6.33}, "doubts_on_the_cross_section": "In HSE06 the capture releases over three times its relaxation energy, where one vibration gives far too little, and other routes usually take over. The coupling along the line is very weak, as it is where symmetry forbids it, so other vibrations, or a band just past the edge, may carry the capture.", "direct_multiphonon_cross_section_at_300_K_cm²": {"HSE06": "under 1e-24", "DD-r²SCAN": "under 1e-24", "HISS": "under 1e-24", "r²SCAN": "under 1e-24"}, "in_HSE06": {"coupling_eV_per_u½Å": 0.0011, "coupling_taken_at": "In_Hf–In_Hf(-1)", "Sommerfeld_factor_at_300_K": 0.009}}, "hole_capture": {"reaction": "In_Hf–In_Hf(-2) + h⁺ → In_Hf–In_Hf(-1)", "centre": "attractive", "energy_released_eV": {"HSE06": 1.03, "DD-r²SCAN": 1.54, "HISS": 1.61, "r²SCAN": 0.37}, "barrier_rests_on_an_extended_curve_in": "HSE06, DD-r²SCAN, HISS and r²SCAN", "barrier_on_the_curves_eV": {"HSE06": 0.0, "DD-r²SCAN": 0.02, "HISS": 0.02, "r²SCAN": 0.04}, "Marcus's_barrier_eV": {"HSE06": 0.0, "DD-r²SCAN": 0.01, "HISS": 0.01, "r²SCAN": 0.06}, "emitted_light_eV": {"HISS": 0.24}, "absorbed_light_that_frees_the_carrier_eV": {"HSE06": 2.32, "DD-r²SCAN": 2.9, "HISS": 3.05, "r²SCAN": 1.26}, "doubts_on_the_cross_section": "A value over 1.4e-14 cm² passes what s-wave scattering allows at 300 K, so it only shows that the capture is very fast.", "direct_multiphonon_cross_section_at_300_K_cm²": {"HSE06": 2.8e-12, "DD-r²SCAN": 1.5e-12, "HISS": 1.9e-12, "r²SCAN": 3.7e-13}, "its_range_among_the_hybrids_in_decades": 0.3, "in_HSE06": {"coupling_eV_per_u½Å": 0.045, "coupling_taken_at": "In_Hf–In_Hf(-1)", "Sommerfeld_factor_at_300_K": 30.0, "coefficient_at_300_K_cm³_per_s": 1.8e-05, "cross_section_cm²": {"150 K": 6.3e-12, "450 K": 1.6e-12}, "its_activation_energy_near_300_K_eV": -0.03}}, "agreement_between_methods": {"the_level_lies": {"in the gap's lower half": "HSE06, DD-r²SCAN, HISS and r²SCAN"}, "the_lower_barrier_on_the_curves_is": {"the hole's": "HSE06, DD-r²SCAN, HISS and r²SCAN"}, "the_electron's_capture_is": {"inverted": "HSE06, DD-r²SCAN, HISS and r²SCAN"}, "the_hole's_capture_is": {"not inverted": "HSE06 and r²SCAN", "inverted": "DD-r²SCAN and HISS"}, "range_of_λ_among_the_hybrids_as_percent_of_its_mean": 19}, "atoms_in_HSE06": {"orbital_that_takes_the_carrier": "By Löwdin's projections at x = 0.5 and one k-point, which can make like atoms differ, it has 66% on O6 (mostly p), 6% on O13 (mostly p), 6% on O7 (mostly p) and 5% on O2 (mostly p), and 3% on the half of the atoms that is furthest from the defect.", "bonds_and_near_distances_that_change_most_Å_from_-1_to_-2": ["Hf1–O6 2.126 → 1.971", "Hf1–O14 2.095 → 2.220", "O6–In2 2.270 → 2.159", "O6–In1 2.183 → 2.077", "Hf1–O15 2.166 → 2.272", "O8–In1 2.217 → 2.301"], "columns": "atom | place at x = 0, in Å from the defect's middle | move to x = 1, in Å | moments at x = 0 and 1, in μB | Bader charges likewise", "nearest_atoms": ["In1 | -0.24 -1.17 1.33 | 0.08 0.08 -0.03 | 0.01 0.00 | 2.05 2.04", "In2 | 0.24 1.17 -1.33 | 0.02 -0.05 0.06 | 0.01 0.00 | 2.05 2.04", "O1 | 1.60 -2.16 1.59 | 0.01 -0.03 0.03 | 0.01 0.00 | -1.34 -1.34", "O2 | 1.41 -0.46 -1.99 | 0.01 -0.01 -0.06 | 0.04 0.00 | -1.33 -1.34", "O3 | 2.05 2.21 -0.97 | 0.01 -0.01 -0.05 | 0.00 0.00 | -1.34 -1.34", "O4 | -0.45 2.60 -2.76 | 0.01 -0.02 0.02 | 0.00 0.00 | -1.38 -1.39", "O5 | -0.88 -2.60 -0.14 | 0.02 0.03 0.00 | 0.00 0.00 | -1.38 -1.39", "O6 | 1.10 0.41 0.63 | -0.08 0.08 0.02 | 0.80 0.00 | -0.80 -1.33", "O7 | 0.59 -0.35 3.21 | -0.03 -0.07 0.10 | 0.03 0.00 | -1.33 -1.35", "O8 | -1.33 -2.68 2.54 | 0.02 0.01 -0.01 | 0.00 0.00 | -1.39 -1.39", "O9 | -1.36 -0.01 -0.33 | -0.07 0.01 -0.03 | 0.00 0.00 | -1.38 -1.38", "O10 | -1.82 0.07 2.34 | 0.01 0.01 0.00 | 0.00 0.00 | -1.40 -1.40", "O11 | -0.88 2.69 -0.09 | -0.02 0.02 0.01 | 0.00 0.00 | -1.39 -1.39", "O12 | -0.94 0.01 -3.02 | 0.00 -0.01 -0.01 | 0.00 0.00 | -1.40 -1.40", "Hf1 | 2.85 1.59 0.88 | -0.16 -0.07 -0.01 | 0.01 0.00 | 2.75 2.75", "O13 | 1.50 2.94 1.61 | 0.04 0.13 -0.02 | 0.05 0.00 | -1.35 -1.37", "O14 | 4.36 2.67 -0.10 | -0.03 -0.02 -0.01 | 0.00 0.00 | -1.40 -1.41", "O15 | 3.87 2.59 2.51 | -0.02 -0.02 0.01 | 0.00 0.00 | -1.41 -1.42"]}, "curves_in_HSE06": {"columns": "x | Q in u½Å | the cell's energy in eV above its own minimum, of In_Hf–In_Hf(-1) | of In_Hf–In_Hf(-2). Brackets mark a point that the curve leaves out, as one charge's electrons are changing their state there or before it, and a dash one that wasn't obtained.", "points": ["-1.66 | -5.52 | 2.603 | 6.596", "-1.22 | -4.07 | 1.403 | 4.681", "-0.81 | -2.68 | 0.604 | 3.145", "-0.40 | -1.34 | 0.148 | 1.931", "0.00 | 0.00 | 0.000 | 1.005", "0.25 | 0.83 | 0.055 | 0.574", "0.50 | 1.67 | 0.211 | 0.259", "0.75 | 2.50 | 0.439 | 0.066", "1.00 | 3.33 | (0.643) | 0.000", "1.37 | 4.55 | (0.844) | 0.148", "1.73 | 5.78 | (1.294) | 0.611", "2.10 | 6.99 | – | 1.412", "2.47 | 8.23 | – | 2.614"]}, "host_crystal": {"primitive_cell_Å": ["5.1136 0.0000 -0.0068", "0.0000 5.1816 0.0000", "-0.8647 0.0000 5.2237"], "supercell_matrix": [[-1, 2, -1], [1, 2, 1], [2, -1, -1]], "nearest_image_Å": 12.4, "means_over_directions_in_r²SCAN": {"optical_permittivity": 4.55, "static_permittivity": 17.6, "mean_longitudinal_optical_phonon_meV": 83}, "masses_of_one_band_and_valley_in_HSE06": {"electron": {"density_of_states": 1.6, "harmonic_mean": 1.3}, "hole": {"density_of_states": 3.1, "harmonic_mean": 2.7}}}, "notes_on_the_results": {"notes_with_values_in_HSE06_unless_they_name_another_method": ["In_Hf–In_Hf(-1) is never the lowest charge (a negative U), by at least 0.38 eV: 0 and -2 are equal at 1.31 eV from the valence band's edge.", "This In_Hf–In_Hf(-2) lies 0.10 eV above the lowest that was found at that charge, and so is metastable. The level between the two charges' lowest states is at 0.93 eV from the valence band's edge.", "In the search for starts this pair at -2 lay above its separated parts at every Fermi level, so there it isn't bound, and would last only while they can't move."]}, "run_times": ["HSE06 relaxation and search for lower electronic states in our DFT code, 4 runs (144 atoms): 29 to 70 s each on one H100.", "HSE06 in our DFT code: both charges' relaxations, the points of both curves, and the searches for lower electronic states (144 atoms): 253 s on one H100.", "HSE06 relaxation of the perfect supercell, and band edges in the primitive cell, in our DFT code (144 atoms): 19 s on one H200.", "HSE06 electron–phonon couplings with the band edges in our DFT code (144 atoms): 191 s on one H100.", "DD-r²SCAN in our DFT code: both charges' relaxations, the points of both curves, and the searches for lower electronic states (144 atoms): 325 s on one H100.", "DD-r²SCAN relaxation of the perfect supercell, and band edges in the primitive cell, in our DFT code (144 atoms): 17 s on one H200.", "HISS in our DFT code: both charges' relaxations, the points of both curves, and the searches for lower electronic states (144 atoms): 369 s on one H100.", "HISS relaxation of the perfect supercell, and band edges in the primitive cell, in our DFT code (144 atoms): 49 s on one H200.", "r²SCAN in our DFT code: both charges' relaxations, the points of both curves, and the searches for lower electronic states (144 atoms): 1,139 s on 32 vCPUs (Intel Xeon 6975P-C).", "r²SCAN relaxation of the perfect supercell, and band edges in the primitive cell, in our DFT code (144 atoms): 20 s on 32 vCPUs (AMD EPYC)."]}